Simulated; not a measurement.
{"material": "Fm-3m Pd(111) on Fm-3m CoSi₂(111)", "family": "joints between two conductors", "design": {"substrate": "CoSi2", "film": "Pd", "fit": 1}, "method": "One abrupt interface between two stoichiometric slabs in vacuum, at 0 K, with the film strained to the substrate. Each crystal was relaxed beforehand in r²SCAN+rVV10 in VASP. The learned potential PET-MAD ranked its faces and endings, and with D3 chose the arrangement, and but for a ferromagnet set the film's thinning and inner displacements and each slab's far face, which DFT holds as they are. r²SCAN+rVV10 in our DFT code (PAW, 480 eV, dipole correction) relaxed up to 6 Å on each side of the interface, and the same atoms of each slab alone, for up to three pairs of endings. The values are those of the pair with the highest work of separation less what its two cuts cost in the potential.", "check_against_measurements": {"summary": "The works were compared with published values for 30 pairs. The 6 pairs of solid elements, whose values rest on estimated surface energies, were 0.27 J/m² off (root mean square), but the 24 of a metal on a carbide, nitride or boride, mostly measured as liquid drops and then raised by 28% (the median by which the solid metals' calculated surface energies exceed their liquids' measured surface tensions), were 1.3 J/m² too high on average, and their differences hardly beat predicting none (1.15 against 1.26 J/m²). The work functions of 41 faces, nearly all of elements, were 0.31 eV off, and 0.11 eV too low on average. Works between other compounds, and the distance, are unchecked. About a fifth of the library was added after this comparison: most of its magnets, ordered alloys and semimetals, every crystal of over 24 atoms, and those with Pr, Nd or a noble gas.", "properties": {"work of separation": {"bar": "missed, with an error in a change of 1.18 J/m², against a bar of 0.45 and 1.44 for predicting no change", "least_change_taken_as_resolved": "1.45 J/m²"}, "contact potential": {"bar": "missed, with an error in a change of 0.41 eV, against a bar of 0.30 and 0.82 for predicting no change", "least_change_taken_as_resolved": "0.45 eV"}}}, "warnings": ["Nothing tests whether the two crystals would react, or whether this interface could be grown. Other faces, endings or oxygen contents can give very different values."], "substrate": {"formula": "CoSi2", "space_group": "Fm-3m", "lattice_lengths_A": [5.308, 5.308, 5.308], "face": "(111)", "cells_in_the_ending": 1, "outer_planes_before_relaxing": "Si, Co at 0.8 Å, Si at 1.5 Å", "bare_work_function_eV": 5.23}, "film": {"formula": "Pd", "space_group": "Fm-3m", "lattice_lengths_A": [3.897, 3.897, 3.897], "face": "(111)", "cells_in_the_ending": 1, "outer_planes_before_relaxing": "Pd, Pd at 2.3 Å", "bare_work_function_eV": 5.33}, "fit": "13 cells of Pd(111) on 7 of CoSi₂(111), with [4-1-3] along [2-31], in 85.4 Å² and 162 atoms; the film is strained by −0.1% and −0.1% in the plane and +0.2% along its normal", "values": {"work_of_separation_J_per_m2": 4.18, "shortest_distance_across_A": 2.23, "contact_potential_eV": 0.11}, "standard_errors": {}, "definitions": {"work_of_separation_J_per_m2": "The energy to part the interface into two relaxed slabs, with the film still strained.", "shortest_distance_across_A": "The shortest distance between an atom of the substrate and one of the film.", "contact_potential_eV": "The film's work function less the substrate's, on the bare faces that join."}, "search": ["the learned potential PET-MAD, with D3's dispersion, relaxed 32 placings, and has a work of separation of 4.30 J/m² for this one", "CoSi₂ ends, before relaxing and in one cell of its face, in Si, Co at 0.8 Å, Si at 1.5 Å"], "other_endings": [], "bonding": "shortest distance across 2.23 Å (Pd–Si, the film's atom first); contacts within 1.17 times their covalent radii and 0.7 Å of both atoms' shortest: Pd–Si 22.2 per nm² at 2.23–2.79 Å, Pd–Co 14.1 per nm² at 2.62–2.98 Å", "structure": {"cell_A": [[-1.877, 9.751, 0.0], [-7.507, -6.501, 0.0], [0.0, 0.0, 38.4]], "symbols": "Si Co Si Si Co Si Si Co Si Si Co Si Si Co Si Si Co Si Si Co Si Si Co Si Si Co Si Si Co Si Si Co Si Si Co Si Si Co Si Si Co Si Si Co Si Si Co Si Si Co Si Si Co Si Si Co Si Si Co Si Si Co Si Si Co Si Si Co Si Si Co Si Si Co Si Si Co Si Si Co Si Si Co Si Pd Pd Pd Pd Pd Pd Pd Pd Pd Pd Pd Pd Pd Pd Pd Pd Pd Pd Pd Pd Pd Pd Pd Pd Pd Pd Pd Pd Pd Pd Pd Pd Pd Pd Pd Pd Pd Pd Pd Pd Pd Pd Pd Pd Pd Pd Pd Pd Pd Pd Pd Pd Pd Pd Pd Pd Pd Pd Pd Pd Pd Pd Pd Pd Pd Pd Pd Pd Pd Pd Pd Pd Pd Pd Pd Pd Pd Pd", "substrate_atoms": 84, "positions_from_the_learned_potential_A": [[-5.64, -1.08, 7.4], [-5.63, -3.25, 8.02], [-3.76, -2.17, 8.79], [-5.63, -3.25, 10.32], [-3.76, -2.17, 11.09], [-5.63, -1.08, 11.86], [-3.74, -2.14, 13.39], [-5.63, -1.09, 14.15], [-5.64, -3.25, 14.96], [-5.63, -1.09, 16.37], [-5.68, -3.2, 17.29], [-3.68, -2.3, 17.88], [-7.51, 2.17, 7.4], [-7.51, -0.0, 8.02], [-5.63, 1.08, 8.79], [-7.51, 0.0, 10.32], [-5.64, 1.08, 11.09], [-7.51, 2.17, 11.86], [-5.65, 1.08, 13.39], [-7.54, 2.16, 14.18], [-7.5, 0.01, 14.96], [-7.53, 2.17, 16.46], [-7.43, 0.01, 17.3], [-5.56, 1.22, 17.89], [-3.76, 2.17, 7.4], [-3.76, -0.0, 8.02], [-1.88, 1.08, 8.79], [-3.76, 0.0, 10.32], [-1.88, 1.08, 11.09], [-3.76, 2.17, 11.86], [-1.86, 1.09, 13.38], [-3.76, 2.14, 14.12], [-3.75, -0.01, 14.96], [-3.78, 2.13, 16.37], [-3.78, -0.08, 17.3], [-1.99, 1.14, 17.85], [-5.64, 5.42, 7.4], [-5.63, 3.25, 8.02], [-3.76, 4.33, 8.79], [-5.63, 3.25, 10.32], [-3.76, 4.33, 11.09], [-5.63, 5.42, 11.86], [-3.75, 4.33, 13.39], [-5.65, 5.44, 14.13], [-5.64, 3.25, 14.84], [-5.64, 5.45, 16.37], [-5.63, 3.29, 17.07], [-3.75, 4.33, 17.87], [-7.51, -4.33, 7.4], [-0.0, -0.0, 8.02], [-7.51, 4.33, 8.79], [-0.0, 0.0, 10.32], [-7.51, 4.33, 11.09], [-7.51, -4.33, 11.86], [-7.51, 4.32, 13.38], [-7.48, -4.36, 14.18], [-9.38, 3.25, 15.01], [-7.5, -4.37, 16.46], [-1.88, 9.75, 17.4], [-7.4, 4.39, 17.85], [-1.88, 5.42, 7.4], [-1.88, 3.25, 8.02], [-7.51, -2.17, 8.79], [-1.88, 3.25, 10.32], [-7.51, -2.17, 11.09], [-1.88, 5.42, 11.86], [-7.49, -2.19, 13.39], [-1.85, 5.42, 14.13], [-1.87, 3.24, 14.85], [-1.83, 5.41, 16.37], [-1.91, 3.22, 17.08], [-7.65, -2.17, 17.88], [-1.88, -1.08, 7.4], [-3.76, 6.5, 8.02], [-1.88, 7.58, 8.79], [-3.76, 6.5, 10.32], [-1.88, 7.58, 11.09], [-1.88, -1.08, 11.86], [-1.89, 7.59, 13.38], [-1.87, -1.05, 14.18], [-3.74, 6.51, 14.86], [-1.86, -1.07, 16.46], [-3.72, 6.48, 17.09], [-1.86, 7.46, 17.84], [-1.15, 2.48, 31.0], [-1.0, 4.06, 28.74], [-8.37, -0.86, 26.51], [-1.17, 2.49, 24.3], [-1.02, 4.05, 21.99], [-2.41, 3.39, 19.64], [-9.38, 3.23, 31.0], [-7.35, -4.94, 28.74], [-7.21, -3.36, 26.51], [-1.88, 9.73, 24.33], [-7.35, -4.92, 22.14], [-1.24, 0.9, 19.93], [-5.91, -4.27, 31.0], [-5.77, -2.69, 28.74], [-5.63, -1.11, 26.51], [-5.9, -4.26, 24.3], [-5.75, -2.67, 21.99], [-7.17, -3.38, 19.78], [-8.22, 0.73, 31.0], [-8.08, 2.31, 28.74], [-7.94, 3.9, 26.51], [-8.23, 0.7, 24.3], [-8.07, 2.29, 22.14], [-2.06, 8.19, 19.93], [-6.63, 2.98, 31.0], [-6.49, 4.56, 28.74], [-4.47, -3.61, 26.51], [-6.63, 2.98, 24.3], [-6.47, 4.57, 22.04], [-7.97, 3.85, 19.93], [-5.05, 5.23, 31.0], [-4.9, 6.81, 28.74], [-2.88, -1.36, 26.51], [-5.04, 5.23, 24.26], [-4.9, 6.81, 22.0], [-4.49, -3.64, 19.7], [-7.07, -1.77, 31.0], [-6.92, -0.19, 28.74], [-6.78, 1.39, 26.51], [-7.07, -1.78, 24.26], [-6.93, -0.23, 21.99], [-8.41, -0.82, 19.7], [-5.48, 0.48, 31.0], [-5.33, 2.06, 28.74], [-5.19, 3.64, 26.51], [-5.49, 0.48, 24.26], [-5.35, 2.07, 21.99], [-6.84, 1.36, 19.79], [-3.89, 2.73, 31.0], [-3.75, 4.31, 28.74], [-3.6, 5.9, 26.51], [-3.91, 2.74, 24.26], [-3.76, 4.31, 21.95], [-5.24, 3.6, 19.64], [-2.3, 4.98, 31.0], [-2.16, 6.56, 28.74], [-2.02, 8.15, 26.51], [-2.31, 4.96, 24.26], [-2.18, 6.53, 22.04], [-3.63, 5.94, 19.65], [-4.32, -2.02, 31.0], [-4.18, -0.44, 28.74], [-4.04, 1.14, 26.51], [-4.33, -2.02, 24.26], [-4.23, -0.43, 21.99], [-5.63, -1.1, 19.03], [-2.74, 0.23, 31.0], [-2.59, 1.81, 28.74], [-2.45, 3.39, 26.51], [-2.77, 0.24, 24.3], [-2.62, 1.83, 22.04], [-4.0, 1.15, 19.71], [-3.46, 7.48, 31.0], [-1.44, -0.69, 28.74], [-1.29, 0.89, 26.51], [-3.47, 7.47, 24.3], [-1.48, -0.69, 22.14], [-2.89, -1.29, 19.79]], "relaxed_positions_A": [[-5.64, -1.08, 7.4], [-5.63, -3.25, 8.02], [-3.76, -2.17, 8.79], [-5.63, -3.25, 10.32], [-3.76, -2.17, 11.09], [-5.63, -1.08, 11.86], [-3.75, -2.15, 13.39], [-5.63, -1.08, 14.15], [-5.64, -3.24, 14.94], [-5.62, -1.08, 16.37], [-5.65, -3.18, 17.27], [-3.66, -2.28, 17.92], [-7.51, 2.17, 7.4], [-7.51, -0.0, 8.02], [-5.63, 1.08, 8.79], [-7.51, 0.0, 10.32], [-5.64, 1.08, 11.09], [-7.51, 2.17, 11.86], [-5.65, 1.08, 13.39], [-7.53, 2.17, 14.17], [-7.5, 0.01, 14.95], [-7.52, 2.17, 16.45], [-7.43, 0.0, 17.29], [-5.57, 1.22, 17.93], [-3.76, 2.17, 7.4], [-3.76, -0.0, 8.02], [-1.88, 1.08, 8.79], [-3.76, 0.0, 10.32], [-1.88, 1.08, 11.09], [-3.76, 2.17, 11.86], [-1.87, 1.08, 13.39], [-3.76, 2.15, 14.14], [-3.75, -0.0, 14.95], [-3.78, 2.14, 16.39], [-3.79, -0.06, 17.29], [-1.96, 1.13, 17.87], [-5.64, 5.42, 7.4], [-5.63, 3.25, 8.02], [-3.76, 4.33, 8.79], [-5.63, 3.25, 10.32], [-3.76, 4.33, 11.09], [-5.63, 5.42, 11.86], [-3.75, 4.34, 13.39], [-5.64, 5.44, 14.13], [-5.64, 3.26, 14.86], [-5.63, 5.46, 16.39], [-5.63, 3.3, 17.11], [-3.75, 4.34, 17.88], [-7.51, -4.33, 7.4], [-0.0, -0.0, 8.02], [-7.51, 4.33, 8.79], [-0.0, 0.0, 10.32], [-7.51, 4.33, 11.09], [-7.51, -4.33, 11.86], [-7.52, 4.33, 13.39], [-7.49, -4.35, 14.17], [-9.38, 3.26, 14.98], [-7.5, -4.34, 16.46], [-1.87, 9.76, 17.33], [-7.43, 4.41, 17.87], [-1.88, 5.42, 7.4], [-1.88, 3.25, 8.02], [-7.51, -2.17, 8.79], [-1.88, 3.25, 10.32], [-7.51, -2.17, 11.09], [-1.88, 5.42, 11.86], [-7.49, -2.18, 13.39], [-1.85, 5.43, 14.14], [-1.88, 3.25, 14.85], [-1.83, 5.41, 16.39], [-1.92, 3.23, 17.1], [-7.64, -2.19, 17.92], [-1.88, -1.08, 7.4], [-3.76, 6.5, 8.02], [-1.88, 7.58, 8.79], [-3.76, 6.5, 10.32], [-1.88, 7.58, 11.09], [-1.88, -1.08, 11.86], [-1.89, 7.6, 13.39], [-1.87, -1.06, 14.17], [-3.74, 6.5, 14.86], [-1.86, -1.08, 16.45], [-3.71, 6.48, 17.11], [-1.86, 7.5, 17.86], [-1.19, 2.54, 31.07], [-1.04, 4.12, 28.81], [-8.41, -0.8, 26.58], [-1.18, 2.5, 24.35], [-1.02, 4.05, 22.04], [-2.41, 3.39, 19.67], [-9.41, 3.29, 31.07], [-7.39, -4.89, 28.81], [-7.25, -3.3, 26.58], [-1.89, 9.75, 24.39], [-7.36, -4.93, 22.18], [-1.26, 0.9, 19.97], [-5.95, -4.22, 31.07], [-5.8, -2.64, 28.81], [-5.66, -1.05, 26.58], [-5.91, -4.24, 24.35], [-5.75, -2.67, 22.04], [-7.17, -3.39, 19.83], [-8.26, 0.79, 31.07], [-8.11, 2.37, 28.81], [-7.97, 3.95, 26.58], [-8.25, 0.72, 24.36], [-8.08, 2.29, 22.19], [-2.04, 8.18, 19.98], [-6.67, 3.04, 31.07], [-6.53, 4.62, 28.81], [-4.51, -3.55, 26.58], [-6.64, 3.01, 24.35], [-6.48, 4.57, 22.09], [-7.96, 3.85, 19.97], [-5.08, 5.29, 31.07], [-4.94, 6.87, 28.81], [-2.92, -1.3, 26.58], [-5.05, 5.25, 24.31], [-4.91, 6.81, 22.04], [-4.48, -3.65, 19.72], [-7.1, -1.72, 31.07], [-6.96, -0.13, 28.81], [-6.82, 1.45, 26.58], [-7.09, -1.76, 24.32], [-6.93, -0.23, 22.05], [-8.4, -0.83, 19.73], [-5.52, 0.54, 31.07], [-5.37, 2.12, 28.81], [-5.23, 3.7, 26.58], [-5.51, 0.5, 24.32], [-5.35, 2.07, 22.05], [-6.83, 1.37, 19.85], [-3.93, 2.79, 31.07], [-3.78, 4.37, 28.81], [-3.64, 5.95, 26.58], [-3.93, 2.76, 24.31], [-3.76, 4.31, 21.98], [-5.22, 3.61, 19.67], [-2.34, 5.04, 31.07], [-2.2, 6.62, 28.81], [-2.05, 8.2, 26.58], [-2.33, 4.98, 24.31], [-2.18, 6.52, 22.09], [-3.62, 5.94, 19.67], [-4.36, -1.97, 31.07], [-4.22, -0.38, 28.81], [-4.08, 1.2, 26.58], [-4.34, -1.99, 24.32], [-4.23, -0.43, 22.05], [-5.63, -1.1, 19.05], [-2.77, 0.28, 31.07], [-2.63, 1.87, 28.81], [-2.49, 3.45, 26.58], [-2.78, 0.26, 24.35], [-2.63, 1.83, 22.09], [-4.0, 1.15, 19.74], [-3.5, 7.54, 31.07], [-1.47, -0.63, 28.81], [-1.33, 0.95, 26.58], [-3.48, 7.48, 24.35], [-1.47, -0.7, 22.19], [-2.88, -1.3, 19.85]], "largest_force_eV_per_A": 0.022}, "run_times": ["structure search with the learned potential PET-MAD and D3 (162 atoms): 337 s on 16 vCPUs (AMD EPYC).", "r²SCAN+rVV10 relaxation of a slab in our DFT code, 3 runs (78 to 162 atoms): 84 to 313 s each on 16 vCPUs (AMD EPYC, Intel Xeon).", "r²SCAN+rVV10 single point of a slab in our DFT code, 3 runs (78 to 162 atoms): 99 to 493 s each on 16 vCPUs (AMD EPYC, Intel Xeon)."]}